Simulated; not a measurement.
{"material": "amorphous SiO₂/largely crystalline HfO₂ with an oxide layer of 75% W and 25% Nb", "family": "dipole layers between amorphous silica and largely crystalline hafnia", "design": {"dopant": "W", "codopant": "Nb", "share": 25}, "added_cations_1e14_per_cm2": {"Nb": 1.81, "W": 5.44}, "method": "Learned potentials made this structure. NEP89 quenched the two films, and PET-MAD relaxed them, and then, with every mass set to 25 u, melted the middle of the stack at 5000 K, held it at 3200 K for 4.5 ps, cooled it to 1400 K in 9 ps and then to 100 K, and relaxed it. r²SCAN at 500 eV (PAW, Γ point, dipole correction) then relaxed it for up to 12 steps, towards 0.12 eV/Å. Atoms tagged 0 stayed where the potentials put them, and those tagged 2 moved as one body. The undoped stacks' and crystalline oxides' values were calculated beforehand in the DFT code, with the same PAW files. A threshold shift is the vacuum step of a blank, which is the same stack with a layer of HfO₂, less this stack's.", "check_against_measurements": "This method missed its check: for six elements, differences between mean shifts were 0.32 V off, where 0.25 was allowed and predicting no change gives 0.44. That supports a large change's direction, and not its size. The other quantities are unchecked. No measured shift was compared for Nb. No measured shift was compared for W.", "limits": "There is no silicon channel, gate metal or fixed charge, and the layer was put at the interface by hand. The potentials have no explicit long-range electrostatics. PET-MAD's energies favour large dipoles more than r²SCAN's do, so it probably exaggerates differences between layers. The slab's free faces can set its gap. The melt's height is fixed by an assumed volume for each oxide, which the added thickness mostly repeats.", "note": "This is one small glass. Its step scatters from glass to glass by 0.6 to 1.2 V, depending on the layer, so only the mean of many is a prediction. A state's shares are as the DFT code divides it among the atoms, and another division would give other shares.", "zero_of_the_shifts": "The blank only adds HfO₂ to HfO₂, which should shift nothing, yet its vacuum step lies 0.26 ± 0.05 V from that of the stack with no layer, for an unknown cause. So the zero of these shifts is unsure by about that much, and those from the blank were mostly more negative than the measured ones. This layer's mean shift is negative from the blank and positive from the stack with no layer, so the calculation doesn't show which way it moves a threshold.", "threshold_shift_of_all_cells_V": {"mean": -0.154, "standard_error": 0.077, "cells": 127, "mean_from_the_stack_with_no_layer": 0.11}, "r2SCAN": {"vacuum_step_hafnia_less_silica_eV": -1.449, "slab_gap_eV": 2.685, "highest_filled_state_shares": {"Si": 0.0, "O": 0.95, "Hf": 0.05, "W": 0.0, "Nb": 0.0}, "lowest_empty_state_shares": {"Si": 0.0, "O": 0.36, "Hf": 0.02, "W": 0.61, "Nb": 0.01}, "threshold_shift_V": 0.045, "largest_force_left_eV_per_angstrom": 0.068, "dopants": {"Nb": {"effective_coordination_number": 5.25, "oxygen_bond_angstrom": 1.948, "share_of_its_oxygens_on_Si": 0.0, "share_of_its_oxygens_on_Hf": 0.73}, "W": {"effective_coordination_number": 4.62, "oxygen_bond_angstrom": 1.838, "share_of_its_oxygens_on_Si": 0.13, "share_of_its_oxygens_on_Hf": 0.26}}, "Si_O_Si_bridges": 45, "oxygens_on_one_Si": 6, "O_O_bonds": 0}, "structure_from_the_learned_potentials": {"cell_angstrom": [10.5, 10.5, 30.0], "elements": "Si O Si O O Si Si O Si O O O O Si O Si O O O O Si O Si O O Si Si Si O O O O Si O O Si O O O Si O O O Si O Si O O O O O O O Si Si O O O O O O O Si Si Si O Si O O Si O O O Hf O O O Hf Hf O Hf O O O O O O O O O O Hf O O O Hf O O O Hf O O O O O Hf O O O Hf O Hf O Hf Hf O Hf O O O O O Hf Hf O Hf Hf O O O Hf O Hf Hf O O Hf O O O Hf O Hf Hf O O O O O W O O O W O Nb O W O O O O O O O W W O O O O O Nb O W", "tags": "0000110001101111111110100001111010101101010011010100110011100000000011001221112122121221222111111121221122212212212212111222111122122112212221111111111111111111111111111111111", "positions_angstrom": [[4.75, 7.036, 8.435], [2.42, 5.132, 5.689], [0.911, 1.338, 5.954], [9.968, 1.146, 5.185], [8.36, 10.488, 11.773], [7.252, 5.586, 9.132], [4.015, 5.354, 6.067], [6.361, 6.863, 8.645], [9.177, 10.267, 5.618], [10.123, 7.601, 9.475], [5.231, 0.998, 11.938], [8.077, 5.046, 7.788], [10.16, 1.483, 13.188], [4.053, 0.62, 10.872], [6.332, 4.617, 10.117], [1.131, 7.002, 12.7], [2.497, 4.467, 10.375], [10.295, 6.573, 11.87], [4.554, 1.037, 9.358], [1.964, 8.858, 9.352], [1.572, 4.853, 9.112], [4.184, 5.686, 7.676], [3.017, 8.371, 10.503], [8.884, 2.545, 7.9], [4.571, 6.675, 5.279], [6.017, 2.934, 6.042], [1.333, 4.062, 6.283], [5.863, 1.875, 13.127], [2.11, 7.934, 11.778], [6.979, 5.7, 12.609], [4.034, 9.513, 10.934], [9.097, 10.41, 7.258], [8.641, 1.344, 12.719], [2.568, 8.235, 5.298], [2.57, 1.096, 11.356], [8.727, 3.839, 6.927], [0.684, 7.594, 14.126], [7.109, 1.004, 9.45], [7.56, 3.459, 5.837], [9.839, 6.266, 10.36], [10.188, 4.301, 6.289], [5.938, 3.361, 12.543], [1.618, 2.688, 5.448], [0.97, 7.788, 8.651], [1.778, 6.378, 8.62], [8.316, 0.991, 10.48], [4.386, 8.223, 7.375], [8.408, 2.349, 11.402], [6.209, 0.022, 7.294], [9.706, 0.76, 9.678], [0.701, 8.116, 7.116], [10.209, 9.089, 5.098], [0.044, 4.926, 9.715], [2.983, 4.714, 11.922], [6.171, 10.5, 5.664], [0.667, 1.459, 7.554], [8.273, 6.089, 10.261], [4.463, 5.342, 11.829], [4.006, 7.25, 9.85], [5.818, 1.536, 5.202], [7.659, 10.104, 5.088], [1.819, 3.884, 7.804], [4.148, 8.184, 5.752], [5.887, 1.155, 8.404], [1.2, 8.951, 5.812], [4.926, 4.071, 5.649], [9.696, 1.158, 8.144], [5.078, 9.391, 5.163], [8.006, 4.277, 14.818], [5.959, 4.744, 11.718], [1.77, 10.483, 5.824], [5.759, 2.565, 7.613], [4.213, 0.612, 20.987], [4.334, 2.444, 24.488], [0.333, 9.448, 22.899], [6.76, 2.642, 19.319], [3.001, 5.704, 15.572], [2.708, 7.667, 19.633], [6.999, 7.694, 23.385], [9.192, 5.625, 19.237], [4.336, 5.943, 24.487], [3.19, 0.695, 24.91], [9.457, 7.554, 20.866], [5.632, 7.693, 24.857], [1.507, 4.192, 21.185], [0.335, 5.946, 22.899], [5.584, 9.447, 22.901], [1.998, 5.636, 12.83], [0.38, 4.194, 24.854], [8.109, 2.444, 23.096], [8.112, 5.945, 23.094], [1.608, 1.883, 12.925], [4.79, 4.688, 17.354], [3.747, 9.428, 19.07], [1.725, 4.116, 17.543], [5.316, 6.007, 20.764], [6.164, 0.054, 18.762], [3.878, 2.39, 19.214], [8.44, 4.195, 24.907], [0.11, 5.889, 20.782], [5.581, 2.446, 22.901], [3.192, 7.696, 24.909], [4.437, 7.728, 16.903], [1.437, 2.366, 19.37], [0.33, 2.444, 22.896], [9.585, 2.444, 24.484], [3.189, 4.195, 24.912], [1.429, 6.03, 19.325], [5.631, 4.194, 24.857], [9.588, 9.444, 24.488], [6.77, 0.657, 21.178], [9.584, 5.944, 24.484], [0.383, 0.696, 24.856], [2.708, 0.742, 19.611], [1.748, 4.195, 23.383], [2.862, 9.446, 23.097], [0.104, 2.444, 20.807], [5.584, 5.944, 22.9], [8.618, 7.0, 14.648], [6.771, 7.688, 21.214], [9.409, 4.178, 21.24], [8.442, 0.697, 24.912], [4.336, 9.445, 24.486], [6.998, 0.695, 23.386], [6.753, 4.165, 21.323], [10.343, 9.421, 20.822], [8.049, 7.406, 19.322], [1.958, 0.665, 16.933], [2.859, 2.446, 23.098], [2.862, 5.944, 23.097], [5.304, 2.401, 20.734], [5.632, 0.696, 24.858], [1.748, 0.694, 23.382], [2.718, 4.183, 19.485], [9.444, 0.761, 20.929], [8.11, 9.445, 23.103], [1.75, 7.695, 23.383], [1.476, 0.629, 21.248], [8.441, 7.692, 24.911], [0.382, 7.696, 24.855], [6.998, 4.195, 23.383], [5.313, 5.438, 14.529], [5.458, 9.428, 20.681], [8.048, 0.872, 19.394], [1.106, 3.307, 14.694], [6.676, 6.335, 16.256], [7.347, 1.476, 13.687], [3.845, 6.03, 19.317], [8.582, 9.372, 19.54], [10.091, 7.641, 15.834], [6.761, 9.212, 16.376], [1.062, 9.591, 19.136], [4.186, 7.793, 21.042], [4.828, 5.989, 16.25], [1.038, 8.123, 16.946], [0.46, 10.086, 17.242], [6.763, 5.673, 19.349], [7.277, 5.759, 14.471], [9.537, 0.543, 17.835], [0.22, 5.722, 15.902], [4.905, 1.594, 14.44], [3.303, 2.926, 16.041], [9.171, 2.683, 19.277], [1.452, 7.808, 21.218], [6.093, 8.133, 18.903], [1.595, 4.569, 15.852], [3.501, 1.276, 15.614], [8.985, 7.511, 17.271], [2.921, 3.323, 12.705], [4.262, 4.188, 20.93], [4.461, 0.156, 16.688], [2.378, 0.693, 14.311], [8.013, 4.161, 19.855], [9.95, 9.483, 15.647], [5.509, 9.276, 17.511]]}, "structure_after_r2SCAN": {"cell_angstrom": [10.5, 10.5, 30.0], "elements": "Si O Si O O Si Si O Si O O O O Si O Si O O O O Si O Si O O Si Si Si O O O O Si O O Si O O O Si O O O Si O Si O O O O O O O Si Si O O O O O O O Si Si Si O Si O O Si O O O Hf O O O Hf Hf O Hf O O O O O O O O O O Hf O O O Hf O O O Hf O O O O O Hf O O O Hf O Hf O Hf Hf O Hf O O O O O Hf Hf O Hf Hf O O O Hf O Hf Hf O O Hf O O O Hf O Hf Hf O O O O O W O O O W O Nb O W O O O O O O O W W O O O O O Nb O W", "tags": "0000110001101111111110100001111010101101010011010100110011100000000011001221112122121221222111111121221122212212212212111222111122122112212221111111111111111111111111111111111", "positions_angstrom": [[4.75, 7.036, 8.435], [2.42, 5.132, 5.689], [0.911, 1.338, 5.954], [9.968, 1.146, 5.185], [8.409, 10.433, 11.742], [7.271, 5.595, 9.117], [4.015, 5.354, 6.067], [6.361, 6.863, 8.645], [9.177, 10.267, 5.618], [10.147, 7.599, 9.503], [5.354, 0.922, 11.898], [8.077, 5.046, 7.788], [10.282, 1.364, 13.162], [4.137, 0.56, 10.87], [6.408, 4.569, 10.08], [1.236, 6.914, 12.63], [2.565, 4.452, 10.325], [10.358, 6.509, 11.868], [4.562, 1.016, 9.351], [1.991, 8.855, 9.33], [1.592, 4.848, 9.106], [4.184, 5.686, 7.676], [3.05, 8.358, 10.468], [8.884, 2.545, 7.9], [4.571, 6.675, 5.279], [6.017, 2.934, 6.042], [1.333, 4.062, 6.283], [6.012, 1.806, 13.068], [2.158, 7.9, 11.735], [7.13, 5.625, 12.534], [4.119, 9.453, 10.899], [9.097, 10.41, 7.258], [8.762, 1.263, 12.692], [2.568, 8.235, 5.298], [2.66, 0.995, 11.384], [8.727, 3.839, 6.927], [0.878, 7.506, 14.077], [7.118, 1.016, 9.452], [7.56, 3.459, 5.837], [9.863, 6.246, 10.359], [10.188, 4.301, 6.289], [6.071, 3.291, 12.488], [1.618, 2.688, 5.448], [0.97, 7.788, 8.651], [1.772, 6.376, 8.619], [8.339, 0.953, 10.465], [4.386, 8.223, 7.375], [8.509, 2.294, 11.403], [6.209, 0.022, 7.294], [9.725, 0.726, 9.664], [0.701, 8.116, 7.116], [10.209, 9.089, 5.098], [0.068, 4.904, 9.724], [3.085, 4.634, 11.863], [6.171, 10.5, 5.664], [0.667, 1.459, 7.554], [8.296, 6.117, 10.233], [4.567, 5.266, 11.808], [4.008, 7.204, 9.845], [5.818, 1.536, 5.202], [7.659, 10.104, 5.088], [1.819, 3.884, 7.804], [4.148, 8.184, 5.752], [5.887, 1.155, 8.404], [1.2, 8.951, 5.812], [4.926, 4.071, 5.649], [9.696, 1.158, 8.144], [5.078, 9.391, 5.163], [8.308, 4.144, 14.639], [6.065, 4.682, 11.683], [1.77, 10.483, 5.824], [5.759, 2.565, 7.613], [4.622, 0.374, 20.865], [4.744, 2.209, 24.372], [0.744, 9.213, 22.784], [7.172, 2.417, 19.223], [3.268, 5.496, 15.543], [3.128, 7.442, 19.534], [7.41, 7.459, 23.269], [9.607, 5.407, 19.123], [4.747, 5.708, 24.371], [3.601, 0.46, 24.794], [9.853, 7.328, 20.76], [6.043, 7.458, 24.741], [1.913, 3.969, 21.067], [0.746, 5.711, 22.783], [5.995, 9.212, 22.785], [2.105, 5.561, 12.768], [0.792, 3.959, 24.738], [8.52, 2.209, 22.98], [8.523, 5.71, 22.978], [1.732, 1.782, 12.967], [5.118, 4.435, 17.245], [4.139, 9.206, 18.942], [1.92, 3.952, 17.51], [5.726, 5.778, 20.654], [6.561, -0.15, 18.631], [4.294, 2.16, 19.104], [8.851, 3.96, 24.791], [0.52, 5.68, 20.666], [5.992, 2.21, 22.785], [3.603, 7.46, 24.793], [4.75, 7.528, 16.829], [1.858, 2.144, 19.268], [0.741, 2.208, 22.781], [9.996, 2.208, 24.368], [3.6, 3.96, 24.796], [1.852, 5.826, 19.225], [6.042, 3.958, 24.741], [9.999, 9.208, 24.372], [7.172, 0.42, 21.067], [9.996, 5.708, 24.368], [0.794, 0.46, 24.74], [3.116, 0.516, 19.493], [2.159, 3.96, 23.268], [3.273, 9.21, 22.981], [0.515, 2.217, 20.695], [5.995, 5.709, 22.784], [8.854, 6.898, 14.555], [7.169, 7.46, 21.097], [9.813, 3.963, 21.142], [8.853, 0.461, 24.796], [4.746, 9.21, 24.37], [7.409, 0.46, 23.27], [7.162, 3.942, 21.206], [10.729, 9.192, 20.731], [8.437, 7.187, 19.21], [2.348, 0.435, 16.949], [3.27, 2.21, 22.983], [3.274, 5.708, 22.981], [5.714, 2.164, 20.62], [6.043, 0.461, 24.743], [2.159, 0.459, 23.266], [3.134, 3.95, 19.384], [9.846, 0.543, 20.823], [8.521, 9.21, 22.987], [2.161, 7.459, 23.267], [1.88, 0.397, 21.13], [8.852, 7.457, 24.795], [0.794, 7.461, 24.739], [7.409, 3.959, 23.267], [5.567, 5.314, 14.455], [5.873, 9.197, 20.574], [8.45, 0.662, 19.294], [1.33, 3.132, 14.687], [6.979, 6.102, 16.189], [7.479, 1.408, 13.669], [4.266, 5.805, 19.209], [8.967, 9.154, 19.451], [10.345, 7.504, 15.752], [7.077, 8.977, 16.238], [1.429, 9.352, 19.043], [4.595, 7.573, 20.935], [5.126, 5.782, 16.196], [1.308, 7.921, 16.858], [0.817, 9.879, 17.191], [7.164, 5.45, 19.24], [7.544, 5.628, 14.374], [9.924, 0.364, 17.77], [0.461, 5.575, 15.818], [5.074, 1.554, 14.382], [3.52, 2.737, 16.095], [9.592, 2.475, 19.176], [1.855, 7.577, 21.108], [6.484, 7.922, 18.776], [1.828, 4.413, 15.83], [3.76, 1.113, 15.596], [9.249, 7.334, 17.199], [3.02, 3.233, 12.621], [4.667, 3.955, 20.813], [4.829, -0.036, 16.559], [2.582, 0.581, 14.319], [8.436, 3.944, 19.752], [10.244, 9.346, 15.608], [5.859, 9.08, 17.41]]}, "run_times": ["melt and quench of 2 cells with the learned potential PET-MAD, 64 runs (175 atoms): 2,221 to 6,387 s each on 4 vCPUs (AMD EPYC, Intel Xeon).", "r²SCAN relaxation, 128 runs (175 atoms): 112 to 1,471 s each on 16 vCPUs (AMD EPYC, Intel Xeon).", "HSE06 single point, 4 runs (175 atoms): 628 to 1,194 s each on 16 vCPUs (AMD EPYC, Intel Xeon)."]}